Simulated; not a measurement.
{"formula": "TlNdS2", "space_group": "R-3m", "property": "point defect", "of": {"defect": "interstitial H"}, "method": {"name": "DD-RSH-CAM supercell at one k-point, with the atoms held where r²SCAN+rVV10 left them after a search in PBEsol, and corrected for its size", "program": "VASP 6.6.1, with our DFT code for the band gap and the permittivities, and pydefect 0.10.1 for the correction", "known_error": "Hydrogen's levels were 0.13 eV from measured ones on average in eight semiconductors."}, "notes": ["Charges from +1 to −1 were calculated, in a supercell of 48 atoms whose images lie 11.4 Å apart. There, at one mean-value k-point, away from Γ, VASP relaxed eleven defect structures with PBEsol, and then, with r²SCAN+rVV10, the best at each charge that the defect held. A relaxation stops, often at its first step in the second functional, once it is predicted to gain under 4 meV more in the first or 8 meV in the second, and that gain is counted. One that runs out of steps may have up to 50 meV left. The size correction (after Kumagai and Oba) uses a static permittivity of 20 to 27 by axis.", "Only its likeliest places were calculated, so a lower one may have been missed. Only the nearest neighbours are listed, so longer bonds may be left out.", "The remaining notes are on the crystal's structure and ground state.", "Nd is calculated as trivalent, with its 4f electrons held in the core, so their moment and levels are left out. Its PAW file is pslibrary's, regenerated with an added f projector that was set by agreement with VASP.", "The gap in r²SCAN+rVV10 is typically 20 to 30% too narrow, by our tests.", "The ground state's values with spin–orbit coupling are our DFT code's without it, plus the changes that VASP finds in r²SCAN, since our DFT code can't add it with our PAW files that hold 4f electrons in the core."], "values": {"host_band_gap_eV": 2.38, "stable_charges": [1, -1], "transition_levels": [{"charges": "+1/-1", "above_valence_band_eV": 1.13, "below_conduction_band_eV": 1.25}]}, "structure": {"cell": {"a": 4.145, "c": 22.288}, "sites": [["Tl", "3a", 0, 0, 0], ["Nd", "3b", 0, 0, 0.5], ["S", "6c", 0, 0, 0.2358]], "relaxed_in": "r²SCAN+rVV10", "starting_structure": "a calculated one from the Materials Project"}, "ground_state": {"method": "r²SCAN+rVV10", "program": "our DFT code", "energy_above_hull_meV_per_atom": 0, "magnetic_order_without_4f_moments": "none"}, "notes_on_the_results": {"notes": ["VASP then ran DD-RSH-CAM on four of the defect's structures and on the perfect cell, with the atoms held. Those are the states that were stable in r²SCAN or might become so, and the hybrid hasn't tested any other charge. The valence-band top is the perfect cell's highest level, moved by r²SCAN's step from its k-point to the true top, and the gap of 2.4 eV is DD-RSH-CAM's by our DFT code. These values leave out spin–orbit coupling, which hardly changes the ground state's gap. The 4f electrons of Nd are held in the core, so any band edge, level or trapping that they would bring is left out. DD-RSH-CAM's share of exact exchange falls from 100% at short range to 15% at long range, which is the inverse of the crystal's electronic permittivity, and is half way between at 0.4 Å.", "As the Fermi level rises through the gap, the defect's charge goes from +1 to −1. (+1/−1) lies 1.13 eV above the valence-band top and 1.25 eV below the conduction-band bottom. It takes more than one electron at once (negative U), and there the charge 0 lies 0.80 eV higher.", "Counting from the valence-band top, the study from r²SCAN+rVV10's energies, in HSE06's gap of 2.2 eV, has (+1/−1) at 0.82 eV. That puts (+1/−1) 1.33 eV below HSE06's conduction-band bottom.", "At a charge of +1, it has 1 S at 1.36 Å. At a charge of −1, it has 3 Nd at 2.31 Å and 4 S at 2.59 to 2.73 Å."]}, "run_times": {"this_property": ["Our DFT code, r²SCAN DFPT permittivity and Born charges with their ground state (4 atoms, 196 k-points, 256-point k-mesh for the field's response in a reduced basis, 1,920-point k-mesh for the sum of the electric susceptibility): 2.4 min on 4 vCPUs (AMD EPYC).", "Our DFT code, RPA@r²SCAN dielectric matrix at one q-point with its ground state (4 atoms, 4 k-points, 992 empty bands, 150 eV screening cutoff): 12 s on 16 vCPUs (Intel Xeon).", "Our DFT code, DD-RSH-CAM single point (4 atoms, 100 k-points): 2.1 min on 16 vCPUs (AMD EPYC).", "Our DFT code, DD-RSH-CAM's screened stand-in single point with band energies, 2 runs (4 atoms, 100 k-points): 3.3 min (bands at 1 k-point) and 3.5 min (bands at 3 k-points) on 16 vCPUs (AMD EPYC).", "Our DFT code, r²SCAN single point, 2 runs (4 atoms): 5 s (100 k-points) and 6 s (392 k-points) on 4 vCPUs (AMD EPYC).", "Our DFT code, r²SCAN single point with band energies, 3 runs (4 atoms): from 6 s (100 k-points, bands at 42 k-points) to 8 s (100 k-points, bands at 68 k-points) on 4 vCPUs (AMD EPYC), summing to 20 s.", "Our DFT code, HSE06 single point with band energies, 2 runs (4 atoms, 100 k-points): 2.1 min (bands at 1 k-point) and 2.5 min (bands at 3 k-points) on 16 vCPUs (AMD EPYC).", "Our DFT code, r²SCAN DFPT Γ-point phonons, permittivity and Born charges with their ground state (4 atoms, 196 k-points, 256-point k-mesh for the field's response in a reduced basis, 1,920-point k-mesh for the sum of the electric susceptibility): 4.1 min on 4 vCPUs (AMD EPYC).", "pydefect, finite-size charge corrections, 21 runs: 2 to 3 s each on 4 vCPUs, summing to 45 s.", "Its runs, timed or not, include those on the perfect crystal, and the semilocal search for the defect's structures."]}}